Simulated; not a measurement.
{"series": "The ions of MnCp(CO)L (L neutral), in the gas", "what_changes": "the ligand L", "about": "These values are gathered from the members' own records, and the series may have further members that aren't given here. A pair of members is compared in the methods that have both. The methods disagree on it if two put it in opposite orders, each by more than any stated margin, and it's otherwise too close to tell if one is within that margin. Signs are counted likewise. A percentage is null where the mean size is within the margin. Agreement between methods doesn't show that they're right.", "quantities": [{"quantity": "the vertical ionisation energy, in eV", "methods_and_checks": ["Single points in PySCF, in a triple-zeta basis with diffuse functions (quadruple zeta for CCSD(T)), on ωB97X-D3(BJ) structures, with a shared spin–orbit shift and, unless the value is vertical, zero-point energy. A member may never have been made. The check that follows covers only the members that are marked as within it. On 24 measured vertical ionisation energies of transition metals' compounds (d⁰ and d¹⁰ halides and oxides, metallocenes and two carbonyls), ωB97M-V is off by a mean of 0.22 eV (2.3%), which passes the limit of 5% that was set beforehand, as do its trends."], "members": [{"member": "MnCp(C2Me2)(CO) (L = C2Me2, 2-butyne)", "note": "The methods disagree on the spin of MnCp(C2Me2)(CO): the singlet is lower in r²SCAN-D4 and B2GP-PLYP-D3(BJ), by up to 0.58 eV. The relaxed MnCp(C2Me2)(CO) is taken as the triplet in every method. In the reference determinant of B2GP-PLYP-D3(BJ), MnCp(C2Me2)(CO)⁺ at the neutral's structure is a mixture of spins (⟨S²⟩ is 1.46, against 0.75 for a pure doublet), which makes B2GP-PLYP-D3(BJ) less sure. Its own record has more doubts.", "ωB97M-V": 6.41, "PBE0-D3(BJ)": 6.45, "r²SCAN-D4": 6.24, "B2GP-PLYP-D3(BJ)": 6.21}, {"member": "MnCp(CO)(N2) (L = N2, dinitrogen)", "note": "The methods disagree on the spin of MnCp(CO)(N2): the singlet is lower in B2GP-PLYP-D3(BJ), by up to 0.18 eV. The relaxed MnCp(CO)(N2) is taken as the triplet in every method. In the reference determinant of B2GP-PLYP-D3(BJ), MnCp(CO)(N2) is a mixture of spins (⟨S²⟩ is 2.50, against 2.00 for a pure triplet), which makes B2GP-PLYP-D3(BJ) less sure.", "r²SCAN-D4": 7.01, "B2GP-PLYP-D3(BJ)": 6.55}, {"member": "MnCp(CO)(CNMe) (L = CNMe, methyl isocyanide)", "note": "The methods disagree on the spin of MnCp(CO)(CNMe): the singlet is lower in B2GP-PLYP-D3(BJ), by up to 0.10 eV. The relaxed MnCp(CO)(CNMe) is taken as the triplet in every method. In the reference determinant of B2GP-PLYP-D3(BJ), MnCp(CO)(CNMe) is a mixture of spins (⟨S²⟩ is 2.58, against 2.00 for a pure triplet), which makes B2GP-PLYP-D3(BJ) less sure.", "ωB97M-V": 5.94, "PBE0-D3(BJ)": 5.98, "r²SCAN-D4": 6.25, "B2GP-PLYP-D3(BJ)": 5.72}, {"member": "MnCp(CO)(PF3) (L = PF3, trifluorophosphine)", "note": "The methods disagree on the spin of MnCp(CO)(PF3): the singlet is lower in B2GP-PLYP-D3(BJ), by up to 0.20 eV. The relaxed MnCp(CO)(PF3) is taken as the triplet in every method. In the reference determinant of B2GP-PLYP-D3(BJ), MnCp(CO)(PF3) is a mixture of spins (⟨S²⟩ is 2.24, against 2.00 for a pure triplet), which makes B2GP-PLYP-D3(BJ) less sure.", "ωB97M-V": 7.04, "PBE0-D3(BJ)": 7.04, "r²SCAN-D4": 7.28, "B2GP-PLYP-D3(BJ)": 7.3}, {"member": "MnCp(CO)(PH3) (L = PH3, phosphine)", "note": "The methods disagree on the spin of MnCp(CO)(PH3): the singlet is lower in B2GP-PLYP-D3(BJ), by up to 0.07 eV. The relaxed MnCp(CO)(PH3) is taken as the triplet in every method. In the reference determinant of B2GP-PLYP-D3(BJ), MnCp(CO)(PH3) is a mixture of spins (⟨S²⟩ is 2.55, against 2.00 for a pure triplet), which makes B2GP-PLYP-D3(BJ) less sure.", "ωB97M-V": 6.23, "PBE0-D3(BJ)": 6.22, "r²SCAN-D4": 6.47, "B2GP-PLYP-D3(BJ)": 5.98}, {"member": "MnCp(CO)(NH3) (L = NH3, ammine)", "note": "The methods disagree on the spin of MnCp(CO)(NH3): the singlet is lower in B2GP-PLYP-D3(BJ), by up to 0.38 eV. The relaxed MnCp(CO)(NH3) is taken as the triplet in every method. In r²SCAN-D4, MnCp(CO)(NH3)⁺ at the neutral's structure slid away from the electronic state that it started in. Its own record has more doubts.", "ωB97M-V": 5.91, "PBE0-D3(BJ)": 5.9, "r²SCAN-D4": 6.04, "B2GP-PLYP-D3(BJ)": 5.58}, {"member": "MnCp(CO)(NCMe) (L = NCMe, acetonitrile)", "note": "MnCp(CO)(NCMe) has 1 further Mn–C contact at a bonding distance (2.03 Å). The methods disagree on the spin of MnCp(CO)(NCMe): the singlet is lower in B2GP-PLYP-D3(BJ), by up to 0.51 eV. The relaxed MnCp(CO)(NCMe) is taken as the triplet in every method. In the reference determinant of B2GP-PLYP-D3(BJ), MnCp(CO)(NCMe)⁺ at the neutral's structure is a mixture of spins (⟨S²⟩ is 4.25, against 3.75 for a pure quartet), which makes B2GP-PLYP-D3(BJ) less sure. Its own record has more doubts.", "ωB97M-V": 6.78, "PBE0-D3(BJ)": 6.8, "r²SCAN-D4": 6.97, "B2GP-PLYP-D3(BJ)": 6.72}, {"member": "MnCp(CO)(OH2) (L = OH2, aqua)", "note": "The methods disagree on the spin of MnCp(CO)(OH2): the triplet is lower in r²SCAN-D4, by up to 0.25 eV. The relaxed MnCp(CO)(OH2) is taken as the quintet in every method. In the reference determinant of B2GP-PLYP-D3(BJ), MnCp(CO)(OH2) is a mixture of spins (⟨S²⟩ is 6.77, against 6.00 for a pure quintet), which makes B2GP-PLYP-D3(BJ) less sure.", "ωB97M-V": 6.03, "PBE0-D3(BJ)": 6.06, "r²SCAN-D4": 6.13, "B2GP-PLYP-D3(BJ)": 5.76}, {"member": "MnCp(CO)(SMe2) (L = SMe2, dimethyl sulfide)", "note": "In the reference determinant of B2GP-PLYP-D3(BJ), MnCp(CO)(SMe2) is a mixture of spins (⟨S²⟩ is 2.57, against 2.00 for a pure triplet), which makes B2GP-PLYP-D3(BJ) less sure.", "ωB97M-V": 5.96, "PBE0-D3(BJ)": 5.95, "r²SCAN-D4": 6.15, "B2GP-PLYP-D3(BJ)": 5.69}]}, {"quantity": "the adiabatic ionisation energy, in eV", "methods_and_checks": ["Single points in PySCF, in a triple-zeta basis with diffuse functions (quadruple zeta for CCSD(T)), on ωB97X-D3(BJ) structures, with a shared spin–orbit shift and, unless the value is vertical, zero-point energy. A member may never have been made. Each ion has the lowest form that any start reached. Other isomers weren't searched for, and may lie lower. The check that follows covers only the members that are marked as within it. On 23 measured adiabatic ionisation energies of transition metals' compounds (small oxides, carbonyls, Cp compounds and three monofluorides), ωB97M-V is off by a mean of 0.22 eV (2.9%), which passes the limit of 5% that was set beforehand, as do its trends."], "members": [{"member": "MnCp(C2Me2)(CO) (L = C2Me2, 2-butyne)", "note": "The methods disagree on the spin of MnCp(C2Me2)(CO): the singlet is lower in r²SCAN-D4 and B2GP-PLYP-D3(BJ), by up to 0.58 eV. The relaxed MnCp(C2Me2)(CO) is taken as the triplet in every method. The methods disagree on the spin of MnCp(C2Me2)(CO)⁺: the sextet is lower in ωB97M-V, by up to 0.19 eV. The relaxed MnCp(C2Me2)(CO)⁺ is taken as the doublet in every method. Its own record has more doubts.", "ωB97M-V": 6.22, "PBE0-D3(BJ)": 6.28, "r²SCAN-D4": 6.1, "B2GP-PLYP-D3(BJ)": 5.9}, {"member": "MnCp(CO)(N2) (L = N2, dinitrogen)", "note": "The methods disagree on the spin of MnCp(CO)(N2): the singlet is lower in B2GP-PLYP-D3(BJ), by up to 0.18 eV. The relaxed MnCp(CO)(N2) is taken as the triplet in every method. The methods disagree on the spin of MnCp(CO)(N2)⁺: the quartet is lower in r²SCAN-D4, by up to 0.27 eV. The relaxed MnCp(CO)(N2)⁺ is taken as the sextet in every method. Its own record has more doubts.", "ωB97M-V": 6.04, "PBE0-D3(BJ)": 6.29, "r²SCAN-D4": 7.13, "B2GP-PLYP-D3(BJ)": 6.04}, {"member": "MnCp(CO)(CNMe) (L = CNMe, methyl isocyanide)", "note": "The methods disagree on the spin of MnCp(CO)(CNMe): the singlet is lower in B2GP-PLYP-D3(BJ), by up to 0.10 eV. The relaxed MnCp(CO)(CNMe) is taken as the triplet in every method. The methods disagree on the spin of MnCp(CO)(CNMe)⁺: the quartet is lower in PBE0-D3(BJ) and r²SCAN-D4, by up to 0.51 eV. The relaxed MnCp(CO)(CNMe)⁺ is taken as the sextet in every method. Its own record has more doubts.", "ωB97M-V": 5.57, "PBE0-D3(BJ)": 5.8, "B2GP-PLYP-D3(BJ)": 5.48}, {"member": "MnCp(CO)(PF3) (L = PF3, trifluorophosphine)", "note": "The methods disagree on the spin of MnCp(CO)(PF3): the singlet is lower in B2GP-PLYP-D3(BJ), by up to 0.20 eV. The relaxed MnCp(CO)(PF3) is taken as the triplet in every method. In the reference determinant of B2GP-PLYP-D3(BJ), MnCp(CO)(PF3) is a mixture of spins (⟨S²⟩ is 2.24, against 2.00 for a pure triplet), which makes B2GP-PLYP-D3(BJ) less sure. Its own record has more doubts.", "ωB97M-V": 6.6, "PBE0-D3(BJ)": 6.67, "r²SCAN-D4": 7.02, "B2GP-PLYP-D3(BJ)": 7.02}, {"member": "MnCp(CO)(PH3) (L = PH3, phosphine)", "note": "The methods disagree on the spin of MnCp(CO)(PH3): the singlet is lower in B2GP-PLYP-D3(BJ), by up to 0.07 eV. The relaxed MnCp(CO)(PH3) is taken as the triplet in every method. The methods disagree on the spin of MnCp(CO)(PH3)⁺: the quartet is lower in r²SCAN-D4, by up to 0.44 eV. The relaxed MnCp(CO)(PH3)⁺ is taken as the sextet in every method. Its own record has more doubts.", "ωB97M-V": 5.79, "PBE0-D3(BJ)": 5.93, "B2GP-PLYP-D3(BJ)": 5.67}, {"member": "MnCp(CO)(NH3) (L = NH3, ammine)", "note": "The methods disagree on the spin of MnCp(CO)(NH3): the singlet is lower in B2GP-PLYP-D3(BJ), by up to 0.38 eV. The relaxed MnCp(CO)(NH3) is taken as the triplet in every method. The methods disagree on the spin of MnCp(CO)(NH3)⁺: the quartet is lower in r²SCAN-D4, by up to 0.16 eV. The relaxed MnCp(CO)(NH3)⁺ is taken as the sextet in every method. Its own record has more doubts.", "ωB97M-V": 5.26, "PBE0-D3(BJ)": 5.37, "r²SCAN-D4": 6.08, "B2GP-PLYP-D3(BJ)": 4.94}, {"member": "MnCp(CO)(NCMe) (L = NCMe, acetonitrile)", "note": "MnCp(CO)(NCMe) has 1 further Mn–C contact at a bonding distance (2.03 Å). MnCp(CO)(NCMe)⁺ has 1 stretched or broken Mn–C bond (3.24 Å). So this value isn't comparable with an intact ion's. The methods disagree on the spin of MnCp(CO)(NCMe): the singlet is lower in B2GP-PLYP-D3(BJ), by up to 0.51 eV. The relaxed MnCp(CO)(NCMe) is taken as the triplet in every method. The methods disagree on the spin of MnCp(CO)(NCMe)⁺: the quartet is lower in r²SCAN-D4, by up to 0.20 eV. The relaxed MnCp(CO)(NCMe)⁺ is taken as the sextet in every method. Its own record has more doubts.", "ωB97M-V": 5.15, "PBE0-D3(BJ)": 5.43, "r²SCAN-D4": 6.26, "B2GP-PLYP-D3(BJ)": 5.11}, {"member": "MnCp(CO)(OH2) (L = OH2, aqua)", "note": "The methods disagree on the spin of MnCp(CO)(OH2): the triplet is lower in r²SCAN-D4, by up to 0.25 eV. The relaxed MnCp(CO)(OH2) is taken as the quintet in every method. In the reference determinant of B2GP-PLYP-D3(BJ), MnCp(CO)(OH2) is a mixture of spins (⟨S²⟩ is 6.77, against 6.00 for a pure quintet), which makes B2GP-PLYP-D3(BJ) less sure.", "ωB97M-V": 5.43, "PBE0-D3(BJ)": 5.59, "r²SCAN-D4": 5.88, "B2GP-PLYP-D3(BJ)": 5.18}, {"member": "MnCp(CO)(SMe2) (L = SMe2, dimethyl sulfide)", "note": "The methods disagree on the spin of MnCp(CO)(SMe2)⁺: the quartet is lower in r²SCAN-D4, by up to 0.39 eV. The relaxed MnCp(CO)(SMe2)⁺ is taken as the sextet in every method. In r²SCAN-D4 the adiabatic ionisation energy is above the vertical one, by up to 0.27 eV in electronic energy, which a method's own lowest structures and states couldn't give. These are single points on ωB97X-D3(BJ)'s, so at least one of the two values is poor there. Its own record has more doubts.", "ωB97M-V": 5.46, "PBE0-D3(BJ)": 5.59, "r²SCAN-D4": 6.35, "B2GP-PLYP-D3(BJ)": 5.28}]}, {"quantity": "the adiabatic electron affinity, in eV", "methods_and_checks": ["Single points in PySCF, in a triple-zeta basis with diffuse functions (quadruple zeta for CCSD(T)), on ωB97X-D3(BJ) structures, with a shared spin–orbit shift and, unless the value is vertical, zero-point energy. A member may never have been made. Each ion has the lowest form that any start reached. Other isomers weren't searched for, and may lie lower. The check that follows covers only the members that are marked as within it. On 36 measured adiabatic electron affinities of transition metals' compounds (mostly oxides and carbonyls, with only two halides), ωB97M-V is off by a mean of 0.20 eV (9.8%), which passes the limit of 12% that was set beforehand, as do its trends."], "members": [{"member": "MnCp(C2Me2)(CO) (L = C2Me2, 2-butyne)", "note": "The methods disagree on the spin of MnCp(C2Me2)(CO): the singlet is lower in r²SCAN-D4 and B2GP-PLYP-D3(BJ), by up to 0.58 eV. The relaxed MnCp(C2Me2)(CO) is taken as the triplet in every method. The methods disagree on the spin of MnCp(C2Me2)(CO)⁻: the doublet is lower in r²SCAN-D4 and B2GP-PLYP-D3(BJ), by up to 0.37 eV. The relaxed MnCp(C2Me2)(CO)⁻ is taken as the quartet in every method. Its own record has more doubts.", "ωB97M-V": 0.67, "PBE0-D3(BJ)": 0.8, "r²SCAN-D4": 0.67, "B2GP-PLYP-D3(BJ)": 0.23}, {"member": "MnCp(CO)(N2) (L = N2, dinitrogen)", "note": "The methods disagree on the spin of MnCp(CO)(N2): the singlet is lower in B2GP-PLYP-D3(BJ), by up to 0.18 eV. The relaxed MnCp(CO)(N2) is taken as the triplet in every method. In the reference determinant of B2GP-PLYP-D3(BJ), MnCp(CO)(N2) is a mixture of spins (⟨S²⟩ is 2.50, against 2.00 for a pure triplet), which makes B2GP-PLYP-D3(BJ) less sure. Its own record has more doubts.", "ωB97M-V": 0.71, "PBE0-D3(BJ)": 0.91, "r²SCAN-D4": 1.28, "B2GP-PLYP-D3(BJ)": 0.5}, {"member": "MnCp(CO)(CNMe) (L = CNMe, methyl isocyanide)", "note": "The methods disagree on the spin of MnCp(CO)(CNMe): the singlet is lower in B2GP-PLYP-D3(BJ), by up to 0.10 eV. The relaxed MnCp(CO)(CNMe) is taken as the triplet in every method. In the reference determinant of B2GP-PLYP-D3(BJ), MnCp(CO)(CNMe) is a mixture of spins (⟨S²⟩ is 2.58, against 2.00 for a pure triplet), which makes B2GP-PLYP-D3(BJ) less sure. Its own record has more doubts.", "ωB97M-V": 0.83, "PBE0-D3(BJ)": 0.96, "r²SCAN-D4": 1.32, "B2GP-PLYP-D3(BJ)": 0.9}, {"member": "MnCp(CO)(PF3) (L = PF3, trifluorophosphine)", "note": "The methods disagree on the spin of MnCp(CO)(PF3): the singlet is lower in B2GP-PLYP-D3(BJ), by up to 0.20 eV. The relaxed MnCp(CO)(PF3) is taken as the triplet in every method. In the reference determinant of B2GP-PLYP-D3(BJ), MnCp(CO)(PF3) is a mixture of spins (⟨S²⟩ is 2.24, against 2.00 for a pure triplet), which makes B2GP-PLYP-D3(BJ) less sure. Its own record has more doubts.", "ωB97M-V": 1.47, "PBE0-D3(BJ)": 1.53, "r²SCAN-D4": 1.81, "B2GP-PLYP-D3(BJ)": 1.45}, {"member": "MnCp(CO)(PH3) (L = PH3, phosphine)", "note": "The methods disagree on the spin of MnCp(CO)(PH3): the singlet is lower in B2GP-PLYP-D3(BJ), by up to 0.07 eV. The relaxed MnCp(CO)(PH3) is taken as the triplet in every method. In the reference determinant of B2GP-PLYP-D3(BJ), MnCp(CO)(PH3) is a mixture of spins (⟨S²⟩ is 2.55, against 2.00 for a pure triplet), which makes B2GP-PLYP-D3(BJ) less sure. Its own record has more doubts.", "ωB97M-V": 0.48, "PBE0-D3(BJ)": 0.56, "r²SCAN-D4": 0.89, "B2GP-PLYP-D3(BJ)": 0.97}, {"member": "MnCp(CO)(NH3) (L = NH3, ammine)", "note": "MnCp(CO)(NH3)⁻ has 1 stretched or broken Mn–N bond (4.01 Å). Without the long bond, its pieces are C6H5MnO (Hirshfeld charge -0.94) and NH3 (Hirshfeld charge -0.06). So this value isn't comparable with an intact ion's. The methods disagree on the spin of MnCp(CO)(NH3): the singlet is lower in B2GP-PLYP-D3(BJ), by up to 0.38 eV. The relaxed MnCp(CO)(NH3) is taken as the triplet in every method. The quintet of MnCp(CO)(NH3) lies too close to its triplet to be sure of its spin. Its own record has more doubts.", "ωB97M-V": 0.25, "PBE0-D3(BJ)": 0.46, "r²SCAN-D4": 0.38, "B2GP-PLYP-D3(BJ)": 0.26}, {"member": "MnCp(CO)(NCMe) (L = NCMe, acetonitrile)", "note": "MnCp(CO)(NCMe) has 1 further Mn–C contact at a bonding distance (2.03 Å). MnCp(CO)(NCMe)⁻ has 1 stretched or broken Mn–N bond (3.32 Å), 1 stretched or broken C–C bond (3.89 Å) and 1 new C–C contact at a bonding distance (1.53 Å). So this value isn't comparable with an intact ion's. That form came from a start with a ligand already split, which anions with most other ligands didn't have. The methods disagree on the form of MnCp(CO)(NCMe)⁻: another is lower in r²SCAN-D4 and B2GP-PLYP-D3(BJ), by up to 0.82 eV. The methods disagree on the spin of MnCp(CO)(NCMe): the singlet is lower in B2GP-PLYP-D3(BJ), by up to 0.51 eV. The relaxed MnCp(CO)(NCMe) is taken as the triplet in every method. Its own record has more doubts.", "ωB97M-V": 1.98, "PBE0-D3(BJ)": 1.72}, {"member": "MnCp(CO)(OH2) (L = OH2, aqua)", "note": "MnCp(CO)(OH2)⁻ has 1 stretched or broken Mn–O bond (3.88 Å). Without the long bond, its pieces are C6H5MnO (Hirshfeld charge -0.90) and OH2 (Hirshfeld charge -0.10). So this value isn't comparable with an intact ion's. The methods disagree on the spin of MnCp(CO)(OH2): the triplet is lower in r²SCAN-D4, by up to 0.25 eV. The relaxed MnCp(CO)(OH2) is taken as the quintet in every method. In the reference determinant of B2GP-PLYP-D3(BJ), MnCp(CO)(OH2) is a mixture of spins (⟨S²⟩ is 6.77, against 6.00 for a pure quintet), which makes B2GP-PLYP-D3(BJ) less sure. Its own record has more doubts.", "ωB97M-V": 0.68, "PBE0-D3(BJ)": 0.86, "r²SCAN-D4": 1.17, "B2GP-PLYP-D3(BJ)": 0.64}, {"member": "MnCp(CO)(SMe2) (L = SMe2, dimethyl sulfide)", "note": "MnCp(CO)(SMe2)⁻ has 1 stretched or broken C–S bond (3.83 Å) and 1 new C–C contact at a bonding distance (1.54 Å). So this value isn't comparable with an intact ion's. That form came from a start with a ligand already split, which anions with most other ligands didn't have. The methods disagree on the spin of MnCp(CO)(SMe2)⁻: the quartet is lower in r²SCAN-D4, by up to 0.10 eV. The relaxed MnCp(CO)(SMe2)⁻ is taken as the sextet in every method. In the reference determinant of B2GP-PLYP-D3(BJ), MnCp(CO)(SMe2) is a mixture of spins (⟨S²⟩ is 2.57, against 2.00 for a pure triplet), which makes B2GP-PLYP-D3(BJ) less sure.", "ωB97M-V": 2.1, "PBE0-D3(BJ)": 2.06, "r²SCAN-D4": 1.38, "B2GP-PLYP-D3(BJ)": 2.23}]}, {"quantity": "the peak of the total cross section for ionisation by electrons, in Å²", "methods_and_checks": ["The binary-encounter-Bethe (BEB) model, on PySCF's Hartree–Fock orbitals with its threshold moved to DFT's ionisation energy, or on G₀W₀'s levels from ωB97X-D3(BJ). Both have core potentials beyond Ne. On 1 measured peak cross section of a transition metal's compound, BEB on Hartree–Fock's levels is off by 0.30 Å² (2.0%), but that is too few to judge."], "members": [{"member": "MnCp(C2Me2)(CO) (L = C2Me2, 2-butyne)", "note": "The methods disagree on the spin of MnCp(C2Me2)(CO): the singlet is lower in r²SCAN-D4 and B2GP-PLYP-D3(BJ), by up to 0.58 eV. The relaxed MnCp(C2Me2)(CO) is taken as the triplet in every method. In the reference determinant of B2GP-PLYP-D3(BJ), MnCp(C2Me2)(CO) is a mixture of spins (⟨S²⟩ is 2.68, against 2.00 for a pure triplet), which makes B2GP-PLYP-D3(BJ) less sure.", "BEB on Hartree–Fock's levels": 25.7, "BEB on G₀W₀'s levels": 30.3}, {"member": "MnCp(CO)(N2) (L = N2, dinitrogen)", "note": "The methods disagree on the spin of MnCp(CO)(N2): the singlet is lower in B2GP-PLYP-D3(BJ), by up to 0.18 eV. The relaxed MnCp(CO)(N2) is taken as the triplet in every method. In the reference determinant of B2GP-PLYP-D3(BJ), MnCp(CO)(N2) is a mixture of spins (⟨S²⟩ is 2.50, against 2.00 for a pure triplet), which makes B2GP-PLYP-D3(BJ) less sure.", "BEB on Hartree–Fock's levels": 18.8, "BEB on G₀W₀'s levels": 22.5}, {"member": "MnCp(CO)(CNMe) (L = CNMe, methyl isocyanide)", "note": "The methods disagree on the spin of MnCp(CO)(CNMe): the singlet is lower in B2GP-PLYP-D3(BJ), by up to 0.10 eV. The relaxed MnCp(CO)(CNMe) is taken as the triplet in every method. In the reference determinant of B2GP-PLYP-D3(BJ), MnCp(CO)(CNMe) is a mixture of spins (⟨S²⟩ is 2.58, against 2.00 for a pure triplet), which makes B2GP-PLYP-D3(BJ) less sure.", "BEB on Hartree–Fock's levels": 23.0, "BEB on G₀W₀'s levels": 27.5}, {"member": "MnCp(CO)(PF3) (L = PF3, trifluorophosphine)", "note": "The methods disagree on the spin of MnCp(CO)(PF3): the singlet is lower in B2GP-PLYP-D3(BJ), by up to 0.20 eV. The relaxed MnCp(CO)(PF3) is taken as the triplet in every method. In the reference determinant of B2GP-PLYP-D3(BJ), MnCp(CO)(PF3) is a mixture of spins (⟨S²⟩ is 2.24, against 2.00 for a pure triplet), which makes B2GP-PLYP-D3(BJ) less sure.", "BEB on Hartree–Fock's levels": 20.5, "BEB on G₀W₀'s levels": 24.8}, {"member": "MnCp(CO)(PH3) (L = PH3, phosphine)", "note": "The methods disagree on the spin of MnCp(CO)(PH3): the singlet is lower in B2GP-PLYP-D3(BJ), by up to 0.07 eV. The relaxed MnCp(CO)(PH3) is taken as the triplet in every method. In the reference determinant of B2GP-PLYP-D3(BJ), MnCp(CO)(PH3) is a mixture of spins (⟨S²⟩ is 2.55, against 2.00 for a pure triplet), which makes B2GP-PLYP-D3(BJ) less sure.", "BEB on Hartree–Fock's levels": 21.0, "BEB on G₀W₀'s levels": 25.1}, {"member": "MnCp(CO)(NH3) (L = NH3, ammine)", "note": "The quintet of MnCp(CO)(NH3) lies too close to its triplet to be sure of its spin. The methods disagree on the spin of MnCp(CO)(NH3): the singlet is lower in B2GP-PLYP-D3(BJ), by up to 0.38 eV. The relaxed MnCp(CO)(NH3) is taken as the triplet in every method. Its own record has more doubts.", "BEB on Hartree–Fock's levels": 20.1, "BEB on G₀W₀'s levels": 24.4}, {"member": "MnCp(CO)(NCMe) (L = NCMe, acetonitrile)", "note": "MnCp(CO)(NCMe) has 1 further Mn–C contact at a bonding distance (2.03 Å). The methods disagree on the spin of MnCp(CO)(NCMe): the singlet is lower in B2GP-PLYP-D3(BJ), by up to 0.51 eV. The relaxed MnCp(CO)(NCMe) is taken as the triplet in every method. In the reference determinant of B2GP-PLYP-D3(BJ), MnCp(CO)(NCMe) is a mixture of spins (⟨S²⟩ is 2.78, against 2.00 for a pure triplet), which makes B2GP-PLYP-D3(BJ) less sure.", "BEB on Hartree–Fock's levels": 21.6, "BEB on G₀W₀'s levels": 26.0}, {"member": "MnCp(CO)(OH2) (L = OH2, aqua)", "note": "The methods disagree on the spin of MnCp(CO)(OH2): the triplet is lower in r²SCAN-D4, by up to 0.25 eV. The relaxed MnCp(CO)(OH2) is taken as the quintet in every method. In the reference determinant of B2GP-PLYP-D3(BJ), MnCp(CO)(OH2) is a mixture of spins (⟨S²⟩ is 6.77, against 6.00 for a pure quintet), which makes B2GP-PLYP-D3(BJ) less sure.", "BEB on Hartree–Fock's levels": 19.0, "BEB on G₀W₀'s levels": 22.4}, {"member": "MnCp(CO)(SMe2) (L = SMe2, dimethyl sulfide)", "note": "In the reference determinant of B2GP-PLYP-D3(BJ), MnCp(CO)(SMe2) is a mixture of spins (⟨S²⟩ is 2.57, against 2.00 for a pure triplet), which makes B2GP-PLYP-D3(BJ) less sure.", "BEB on Hartree–Fock's levels": 25.7, "BEB on G₀W₀'s levels": 30.7}], "agreement": {"BEB on G₀W₀'s levels against BEB on Hartree–Fock's levels": {"on_each_member's_sign": {"agree": 9, "disagree": 0}, "on_each_pair's_order": {"agree": 34, "disagree": 1, "too_close_to_tell": 1}, "mean_difference": 4.26, "mean_absolute_difference_as_percent_of_the_mean_size": 19.6, "mean_absolute_difference_in_changes_between_members_as_percent_of_their_mean_size": 18.3}}}, {"quantity": "the mean static electronic polarisability, in Å³", "methods_and_checks": ["ωB97M-V without its VV10 term, in PySCF, with all electrons in x2c-TZVPPall and diffuse functions. The polarisability is the electronic part alone, from the dipole in small static fields. The check that follows covers only the members that are marked as within it. On 16 measured polarisabilities (of hydrides, halides, three metallocenes and OsO4), ωB97M-V is off by a mean of 0.31 Å³ (3.6%), which passes the limit of 6% that was set beforehand, as do its trends."], "members": [{"member": "MnCp(C2Me2)(CO) (L = C2Me2, 2-butyne)", "note": "The methods disagree on the spin of MnCp(C2Me2)(CO): the singlet is lower in r²SCAN-D4 and B2GP-PLYP-D3(BJ), by up to 0.58 eV. The relaxed MnCp(C2Me2)(CO) is taken as the triplet in every method. In the reference determinant of B2GP-PLYP-D3(BJ), MnCp(C2Me2)(CO) is a mixture of spins (⟨S²⟩ is 2.68, against 2.00 for a pure triplet), which makes B2GP-PLYP-D3(BJ) less sure.", "ωB97M-V": 21.4}, {"member": "MnCp(CO)(N2) (L = N2, dinitrogen)", "note": "The methods disagree on the spin of MnCp(CO)(N2): the singlet is lower in B2GP-PLYP-D3(BJ), by up to 0.18 eV. The relaxed MnCp(CO)(N2) is taken as the triplet in every method. In the reference determinant of B2GP-PLYP-D3(BJ), MnCp(CO)(N2) is a mixture of spins (⟨S²⟩ is 2.50, against 2.00 for a pure triplet), which makes B2GP-PLYP-D3(BJ) less sure.", "ωB97M-V": 17.3}, {"member": "MnCp(CO)(CNMe) (L = CNMe, methyl isocyanide)", "note": "The methods disagree on the spin of MnCp(CO)(CNMe): the singlet is lower in B2GP-PLYP-D3(BJ), by up to 0.10 eV. The relaxed MnCp(CO)(CNMe) is taken as the triplet in every method. In the reference determinant of B2GP-PLYP-D3(BJ), MnCp(CO)(CNMe) is a mixture of spins (⟨S²⟩ is 2.58, against 2.00 for a pure triplet), which makes B2GP-PLYP-D3(BJ) less sure.", "ωB97M-V": 20.6}, {"member": "MnCp(CO)(PF3) (L = PF3, trifluorophosphine)", "note": "The methods disagree on the spin of MnCp(CO)(PF3): the singlet is lower in B2GP-PLYP-D3(BJ), by up to 0.20 eV. The relaxed MnCp(CO)(PF3) is taken as the triplet in every method. In the reference determinant of B2GP-PLYP-D3(BJ), MnCp(CO)(PF3) is a mixture of spins (⟨S²⟩ is 2.24, against 2.00 for a pure triplet), which makes B2GP-PLYP-D3(BJ) less sure.", "ωB97M-V": 18.2}, {"member": "MnCp(CO)(PH3) (L = PH3, phosphine)", "note": "The methods disagree on the spin of MnCp(CO)(PH3): the singlet is lower in B2GP-PLYP-D3(BJ), by up to 0.07 eV. The relaxed MnCp(CO)(PH3) is taken as the triplet in every method. In the reference determinant of B2GP-PLYP-D3(BJ), MnCp(CO)(PH3) is a mixture of spins (⟨S²⟩ is 2.55, against 2.00 for a pure triplet), which makes B2GP-PLYP-D3(BJ) less sure.", "ωB97M-V": 18.9}, {"member": "MnCp(CO)(NH3) (L = NH3, ammine)", "note": "The quintet of MnCp(CO)(NH3) lies too close to its triplet to be sure of its spin. The methods disagree on the spin of MnCp(CO)(NH3): the singlet is lower in B2GP-PLYP-D3(BJ), by up to 0.38 eV. The relaxed MnCp(CO)(NH3) is taken as the triplet in every method. Its own record has more doubts.", "ωB97M-V": 16.4}, {"member": "MnCp(CO)(NCMe) (L = NCMe, acetonitrile)", "note": "MnCp(CO)(NCMe) has 1 further Mn–C contact at a bonding distance (2.03 Å). The methods disagree on the spin of MnCp(CO)(NCMe): the singlet is lower in B2GP-PLYP-D3(BJ), by up to 0.51 eV. The relaxed MnCp(CO)(NCMe) is taken as the triplet in every method. In the reference determinant of B2GP-PLYP-D3(BJ), MnCp(CO)(NCMe) is a mixture of spins (⟨S²⟩ is 2.78, against 2.00 for a pure triplet), which makes B2GP-PLYP-D3(BJ) less sure.", "ωB97M-V": 19.0}, {"member": "MnCp(CO)(OH2) (L = OH2, aqua)", "note": "The methods disagree on the spin of MnCp(CO)(OH2): the triplet is lower in r²SCAN-D4, by up to 0.25 eV. The relaxed MnCp(CO)(OH2) is taken as the quintet in every method. In the reference determinant of B2GP-PLYP-D3(BJ), MnCp(CO)(OH2) is a mixture of spins (⟨S²⟩ is 6.77, against 6.00 for a pure quintet), which makes B2GP-PLYP-D3(BJ) less sure.", "ωB97M-V": 17.4}, {"member": "MnCp(CO)(SMe2) (L = SMe2, dimethyl sulfide)", "note": "In the reference determinant of B2GP-PLYP-D3(BJ), MnCp(CO)(SMe2) is a mixture of spins (⟨S²⟩ is 2.57, against 2.00 for a pure triplet), which makes B2GP-PLYP-D3(BJ) less sure.", "ωB97M-V": 21.6}]}]}